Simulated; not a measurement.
{"what": "The passage of one Zr atom through monolayer 1H-MoS₂ with O in place of both S atoms of one column.", "series": ["Metals through monolayer 1H-MoS₂ with O in place of both S atoms of one column (the metal changes)", "Zr through openings in monolayer 1H-MoS₂ (the opening changes)"], "method": "Plane-wave PAW DFT in our DFT code, with a smooth cutoff about 540 eV, Gaussian smearing of 0.01 eV, a dipole correction and a search for lower electronic states at each minimum and top. Structures, and every value that names no other method, are from r²SCAN+rVV10 on Γ alone, at its own lattice constant. The values of HSE06+rVV10, rev-vdW-DF2, RPBE are single points at those structures, and not their own minima or saddles. HSE06's rVV10 has our DFT code's own fitted damping. RPBE has no dispersion. Each value under energies includes the change that r²SCAN+rVV10 gave on a Γ-centred 3×3 k-mesh. The periodic cell is neutral, with one guest, and the sheet free-standing, with no substrate, metal film or field. Energies are static, with no zero-point or thermal terms, and with collinear spin and no spin–orbit coupling.", "search": "The learned potential PET-MAD-S 1.6 proposed the structures: it dropped the atom on up to ten spots of each face (or of one, where they're alike) and put it at 16 random places in the sheet, all within 2.4 Å of the defect's middle, and relaxed 11 ways through, of which 2 had their minima relaxed in DFT. The minima and tops given here were then relaxed in r²SCAN+rVV10, with every atom free and the cell fixed, the tops by a climbing elastic band. The atom was also dropped into the widest channel in r²SCAN+rVV10 itself. The path is the lowest over all those hops, which may be joined through copies by symmetry. Hops that looked far lower than the highest weren't climbed. No path was tried on which the atom stays behind in place of one of the sheet's, so a lower route may exist.", "lab_check": "The barriers are unchecked, as we found no measured one for a metal's passage through a known opening. Against related measurements, mostly on supported sheets or bulk crystals, r²SCAN+rVV10 missed two of our marks. Taking a top under the free atom's energy plus 0.3 eV as passable, it gave 4 of 5 reported outcomes (3 of them inferred with DFT's help), but not the only one that was blocked, Au at bilayer silica. For K on graphene it gave a binding 46% (0.46 eV) stronger, and a height just over 7% lower, than those on graphite, against marks of 25% and 7%. It met our marks on 6 bond lengths in graphene's holes (1.2% off on average; 4 are EXAFS fits of N-doped carbon powders) and on adatoms' sites and magnetism (5 of 6 right, but not Co's site).", "known_errors": "The search can miss a lower path or minimum. A second one, with other random starts and twice the effort, moved 5 of 58 random cases' barriers by over 0.1 eV: one down by 0.4 eV (53%), and four up by 8 to 14%. Another learned potential led DFT to a barrier over 0.1 eV lower in 2 of 27 (by 4 to 5%), and to such a deeper minimum in 1 of 28 (by 7% of its binding). Cells about twice as large moved 10 barriers by 0.05 eV on average (1.5% of their mean, but 45% of the smallest), and their binding energies by up to 7%, though the cases that depend most on the k-mesh weren't among them. In 4 cases VASP, on the same structures, differed by up to 0.02 eV in the barrier (at most 8%) and up to 0.13 eV in the binding energy (29% of that one).", "definitions": "A minimum counts if the guest has pulled none of the sheet's atoms from its place and lies within 3.2 Å of the defect's axis, or else only where no other was found. A landing is the lowest such one that an atom dropped from that side relaxed into, which can lie within the sheet, or at which the proposed paths stopped at over 2.1 Å from the middle on that side, if the way from there has the same top. A barrier is the path's top over that landing, so it leaves out the energy to get away again afterwards. The binding energy is the free atom's and the empty sheet's, less that of the deepest minimum that counts, which needn't lie on the path. A height is over the sheet's middle plane, as that lies about the atom. The solid metal is hcp Zr.", "empty_sheet": {"cell": "Mo27S52O2", "unstrained_lattice_constant_A": 3.172, "faces_are_alike": true, "widest_straight_channel_radius_to_the_nuclei_A": 1.77, "cell_moment_muB": {"r²SCAN+rVV10": 0.0, "HSE06+rVV10": 0.0, "rev-vdW-DF2": 0.0, "RPBE": 0.0}, "highest_filled_and_lowest_empty_level_from_the_upper_vacuum_eV": {"r²SCAN+rVV10": [-6.11, -4.48], "HSE06+rVV10": [-6.43, -4.36]}, "about": "This is the lowest form that was found from starts near the plain cut. One whose atoms have hopped to other sites could be lower.", "largest_move_as_the_opening_relaxed_A": 0.16}, "free_atom_moment_muB": {"r²SCAN+rVV10": 4.0, "HSE06+rVV10": 4.0, "rev-vdW-DF2": 2.0, "RPBE": 2.0}, "outcome": "In r²SCAN+rVV10 the cell's moment is 2 μB at the upper landing and 0 at the top, so the barrier assumes that the spin changes freely on the way.", "energies": {"barrier_from_above_eV": {"r²SCAN+rVV10": 2.58, "HSE06+rVV10": 1.88, "rev-vdW-DF2": 2.63, "RPBE": 2.86}, "binding_energy_eV": {"r²SCAN+rVV10": 4.11, "HSE06+rVV10": 4.49, "rev-vdW-DF2": 4.44, "RPBE": 3.52}, "top_over_the_free_atom_eV": {"r²SCAN+rVV10": -1.52, "HSE06+rVV10": -2.6, "rev-vdW-DF2": -1.81, "RPBE": -0.66}, "deepest_minimum_over_the_solid_metal_eV": {"r²SCAN+rVV10": 1.85}, "top_over_the_solid_metal_eV": {"r²SCAN+rVV10": 4.44}, "deepest_minimum_over_an_adatom_on_the_perfect_sheet_eV": {"r²SCAN+rVV10": -1.15, "HSE06+rVV10": -1.36, "rev-vdW-DF2": -1.04, "RPBE": -1.0}, "top_over_an_adatom_on_the_perfect_sheet_eV": {"r²SCAN+rVV10": 1.44, "HSE06+rVV10": 0.53, "rev-vdW-DF2": 1.59, "RPBE": 1.87}}, "agreement": {"barrier_from_above": "The 4 functionals span 0.98 eV (38% of r²SCAN+rVV10's value), and agree on the sign.", "binding_energy": "The 4 functionals span 0.97 eV (24% of r²SCAN+rVV10's value), and agree on the sign.", "top_over_the_free_atom": "The 4 functionals span 1.94 eV (128% of r²SCAN+rVV10's value), and agree on the sign."}, "rates": {"about": "log₁₀ of the passages a second of an atom at the upper landing, by Arrhenius's law with an assumed, and not calculated, attempt frequency of 10¹³ per second. It leaves out getting away on the far side, and the atom's leaving by easier ways.", "at_100_C": {"r²SCAN+rVV10": -21.8, "HSE06+rVV10": -12.4, "rev-vdW-DF2": -22.5, "RPBE": -25.6, "spread_in_decades": 13.2}, "at_400_C": {"r²SCAN+rVV10": -6.3, "HSE06+rVV10": -1.1, "rev-vdW-DF2": -6.7, "RPBE": -8.4, "spread_in_decades": 7.3}}, "landing_from_above": {"height_A": 2.38, "nearest_neighbours_A": {"O": [1.9], "S": [2.51, 2.51], "Mo": [2.69, 3.45, 3.45]}, "guest_hirshfeld_moment_muB": 0.66, "guest_bader_charge_e": 1.66, "sheet_bonds_opened": ["Mo–O from 2.06 to 3.07 Å"], "largest_move_of_a_sheet_atom_A": 0.76, "cell_moment_muB": {"r²SCAN+rVV10": 2.0, "HSE06+rVV10": 2.0, "rev-vdW-DF2": 2.0, "RPBE": 2.0}, "highest_filled_and_lowest_empty_level_from_the_upper_vacuum_eV": {"r²SCAN+rVV10": [-4.32, -3.97], "HSE06+rVV10": [-4.5, -3.8]}}, "top_of_the_path": {"height_A": 0.62, "nearest_neighbours_A": {"O": [1.97, 2.06], "Mo": [2.56, 2.76, 2.79, 3.31, 3.4], "S": [2.6, 2.63]}, "guest_hirshfeld_moment_muB": 0.0, "guest_bader_charge_e": 1.96, "sheet_bonds_opened": ["Mo–O from 2.06 to 4.53 Å", "Mo–O from 2.06 to 3.82 Å"], "sheet_bonds_made": ["Mo–S from 4.10 to 2.43 Å", "Mo–S from 4.10 to 2.46 Å"], "largest_move_of_a_sheet_atom_A": 1.85, "cell_moment_muB": {"r²SCAN+rVV10": 0.0, "HSE06+rVV10": 0.0, "rev-vdW-DF2": 0.0, "RPBE": 0.0}, "highest_filled_and_lowest_empty_level_from_the_upper_vacuum_eV": {"r²SCAN+rVV10": [-5.19, -4.62], "HSE06+rVV10": [-5.56, -4.43]}, "energy_of_bending_the_sheet_alone_eV": 8.21}, "lower_minimum_with_an_atom_of_the_sheet_out_of_its_place": {"under_the_deepest_that_counts_eV": 0.94, "height_A": 2.5, "from_the_axis_A": 0.66, "nearest_neighbours_A": {"O": [1.74], "S": [2.71, 2.71], "Mo": [2.95, 2.95, 3.34]}, "sheet_bonds_opened": ["Mo–O from 2.06 to 4.25 Å", "Mo–O from 2.06 to 4.25 Å", "Mo–O from 2.06 to 3.72 Å"]}, "path": {"about": "From above to below, in r²SCAN+rVV10, without the finer mesh. Energies count from the landing from above, and the images' include the smearing's entropy.", "steps": [{"minimum_eV": 0.0, "height_A": 2.38, "nearest_neighbours_A": {"O": [1.9], "S": [2.51, 2.51], "Mo": [2.69, 3.45, 3.45]}}, {"hop": "climbed", "top_eV": 2.56, "images_height_A": [2.38, 1.96, 1.31, 0.62, 0.03, -0.41, -1.2, -1.82, -2.38], "images_eV": [0.0, 0.81, 1.88, 2.56, 2.18, 2.46, 1.99, 1.18, 0.0], "images_cell_moment_muB": [2.0, 0.0, 0.0, 0.0, 0.0, 0.0, 0.0, 0.0, 2.0], "its_dips_relaxed": [{"minimum_eV": 2.17, "height_A": 0.0, "nearest_neighbours_A": {"O": [2.03, 2.03], "Mo": [2.48, 2.76, 2.76, 3.26, 3.26], "S": [2.79, 2.79, 2.79, 2.79]}}]}, {"minimum_eV": 0.0, "height_A": -2.38, "nearest_neighbours_A": {"O": [1.9], "S": [2.51, 2.51], "Mo": [2.69, 3.45, 3.45]}}], "crosses_this_far_from_the_axis_A": 1.2}, "structures": {"about": "Cartesian positions in Å, from r²SCAN+rVV10, of the guest and of 24 of the sheet's atoms about its way.", "cell": [[14.276, 8.242, 0.0], [-14.276, 8.242, 0.0], [0.0, 0.0, 17.0]], "empty": ["Mo 3.14 -1.81 0.00", "Mo 1.46 0.84 0.00", "S 3.10 0.01 1.55", "S 3.10 0.01 -1.55", "S -4.75 2.74 1.56", "Mo -1.46 0.84 0.00", "O 0.00 0.00 1.17", "O 0.00 0.00 -1.17", "Mo -3.16 3.63 0.00", "S -1.56 2.68 1.55", "S -1.56 2.68 -1.55", "Mo 0.00 3.63 0.00", "S 1.56 2.68 1.55", "S 1.56 2.68 -1.55", "Mo -1.57 -4.55 0.00", "Mo -3.14 -1.81 0.00", "S -1.54 -2.69 1.55", "S -1.54 -2.69 -1.55", "Mo 0.00 -1.69 0.00", "S 1.54 -2.69 1.55", "S 1.54 -2.69 -1.55", "Mo -4.72 0.92 0.00", "S -3.10 0.01 1.55", "S -3.10 0.01 -1.55"], "landing_from_above": ["Zr -0.94 0.54 2.50", "Mo 3.17 -1.83 0.00", "Mo 1.53 0.85 0.11", "S 3.23 0.00 1.57", "S 3.09 0.02 -1.52", "S -4.78 2.76 1.50", "Mo -1.71 0.98 -0.05", "O 0.52 -0.30 1.63", "O -0.05 0.03 -0.86", "Mo -3.19 3.68 -0.05", "S -1.61 2.79 1.60", "S -1.54 2.78 -1.60", "Mo 0.01 3.66 0.03", "S 1.57 2.69 1.62", "S 1.56 2.65 -1.49", "Mo -1.56 -4.55 0.03", "Mo -3.16 -1.84 0.03", "S -1.55 -2.71 1.62", "S -1.51 -2.67 -1.49", "Mo 0.03 -1.75 0.11", "S 1.62 -2.79 1.57", "S 1.52 -2.68 -1.52", "Mo -4.78 0.92 -0.05", "S -3.22 0.00 1.60", "S -3.18 -0.06 -1.60"], "top_of_the_path": ["Zr -0.98 0.51 0.75", "Mo 3.26 -1.89 0.01", "Mo 1.73 0.76 0.14", "S 3.35 -0.08 1.62", "S 3.20 -0.04 -1.54", "S -4.72 2.73 1.43", "Mo -3.06 1.78 -0.07", "O 0.60 -0.34 1.56", "O 0.17 -0.12 -0.84", "Mo -3.15 4.17 -0.07", "S -1.64 2.91 1.62", "S -1.56 2.89 -1.53", "Mo 0.06 3.67 0.06", "S 1.62 2.67 1.63", "S 1.57 2.60 -1.46", "Mo -1.52 -4.54 0.04", "Mo -3.15 -1.90 0.07", "S -1.50 -2.74 1.64", "S -1.46 -2.68 -1.46", "Mo 0.22 -1.90 0.14", "S 1.76 -2.87 1.63", "S 1.64 -2.76 -1.54", "Mo -5.17 0.65 -0.08", "S -3.38 -0.04 1.61", "S -3.23 -0.09 -1.52"]}, "run_times": ["relaxation with r²SCAN+rVV10 in our DFT code (3 atoms): 6 s on 8 vCPUs (AMD EPYC).", "starting structures, relaxed by the learned potential PET-MAD-S 1.6 (81 atoms): 46 s on 4 vCPUs (AMD EPYC).", "r²SCAN+rVV10 relaxations in our DFT code, with searches for lower electronic states, 15 runs (81 to 82 atoms): 117 to 1,730 s each on 16 vCPUs (AMD EPYC, AMD EPYC 9755, Intel Xeon).", "a search for resting places and paths, by the learned potential PET-MAD-S 1.6 (82 atoms): 1,204 s on 8 vCPUs (Intel Xeon).", "r²SCAN+rVV10 climbing elastic band in our DFT code, with a search for lower electronic states at its top, 3 runs (82 atoms): 1,910 to 3,343 s each on 16 vCPUs (AMD EPYC, Intel Xeon).", "single points in our DFT code, with searches for lower electronic states, by r²SCAN+rVV10, rev-vdW-DF2, RPBE, 4 runs (1 to 82 atoms): 183 to 2,974 s each on 16 vCPUs (AMD EPYC, AMD EPYC 9755).", "HSE06+rVV10 single point in our DFT code, started from r²SCAN+rVV10's, with searches for lower electronic states, 2 runs (82 atoms): 53 to 84 s each on one H100.", "single points in our DFT code, with searches for lower electronic states, by r²SCAN+rVV10 (81 atoms): 296 s on 16 vCPUs (AMD EPYC 9755).", "HSE06+rVV10 single point in our DFT code, started from r²SCAN+rVV10's, with searches for lower electronic states, 2 runs (1 to 81 atoms): 20 to 44 s each on one H200.", "r²SCAN+rVV10 single points of the free atom in our DFT code, from 2 starts of its spin, with searches for lower electronic states (1 atoms): 683 s on 8 vCPUs (Intel Xeon).", "rev-vdW-DF2 single points of the free atom in our DFT code, from 2 starts of its spin, with searches for lower electronic states (1 atoms): 201 s on 8 vCPUs (AMD EPYC).", "RPBE single points of the free atom in our DFT code, from 2 starts of its spin, with searches for lower electronic states (1 atoms): 250 s on 8 vCPUs (Intel Xeon).", "HSE06+rVV10 single points of the free atom in our DFT code, from 2 starts of its spin, with searches for lower electronic states (1 atoms): 509 s on 8 vCPUs (AMD EPYC).", "r²SCAN+rVV10 relaxation of the solid metal in our DFT code (2 atoms): 24 s on 8 vCPUs (AMD EPYC)."]}